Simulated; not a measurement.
{"formula": "Hg4NiF10", "space_group": "C2/m", "property": "Bader charges", "method": {"name": "r²SCAN+U (U = 2.4 eV on Ni), with Bader's analysis of the density", "program": "our DFT code", "known_error": "In our tests on over 100 crystals, our DFT code's and VASP's mean charges of an element differed by 0.01 e in the median, and by about 0.3 e at most, in perchlorates, where our DFT code's match a calculation with all the electrons."}, "notes": ["A Bader charge is not an oxidation state: in a salt it's usually smaller, and in an alloy it also counts how the atoms share the space.", "Our own script averages the atoms' charges, and gives any maximum of the density on a bond between two like atoms of a non-metal or metalloid to those atoms.", "The values leave out spin–orbit coupling.", "The remaining notes are on the crystal's structure and ground state.", "In our tests on five chlorides and bromides, the gap in r²SCAN with a U was up to 1.5 eV too narrow. We have tested no fluoride, whose gap may be several eV too narrow.", "r²SCAN+U can choose the wrong magnetic order, or give one to a crystal that really has none."], "structure": {"cell": {"a": 6.444, "b": 4.1, "c": 15.675, "beta": 100.68}, "sites": [["Hg", "4i", 0.2029, 0, 0.6054], ["Hg", "4i", 0.3889, 0, 0.185], ["Ni", "2a", 0, 0, 0], ["F", "4i", 0.0266, 0, 0.1279], ["F", "4i", 0.1511, 0, 0.4477], ["F", "4i", 0.2529, 0, 0.7617], ["F", "4i", 0.3288, 0, 0.0356], ["F", "4i", 0.4429, 0, 0.3411]], "relaxed_in": "r²SCAN+U (U = 2.4 eV on Ni)", "starting_structure": "a calculated one from the Alexandria database"}, "values": {"mean_charges_e": {"Hg": 1.37, "Ni": 1.53, "F": -0.7}, "mean_basin_volumes_Å3": {"Hg": 17.2, "Ni": 9.6, "F": 12.5}}, "ground_state": {"method": "r²SCAN+U", "program": "our DFT code", "energy_above_hull_meV_per_atom": 62, "magnetic_order": "antiferromagnetic"}, "run_times": {"this_property": ["Our DFT code, r²SCAN+U single point with Bader charges (30 atoms, 100 k-points, spin-polarised): 64 s on 16 vCPUs (Intel Xeon)."]}}